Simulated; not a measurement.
{"formula": "YAl2Si2", "space_group": "P-3m1", "property": "Raman spectrum", "method": {"name": "harmonic modes at Γ, from force constants by perturbation theory in r²SCAN", "program": "The DFT code, with our own scripts for the modes and their symmetries", "known_error": "In our tests on 8 metals, half of 23 measured Raman lines were met within 2.1%, but three were 13 to 15% off."}, "notes": ["Only a few kinds of bond are examined in naming a mode's motion, so it may also stretch others.", "The lines' areas aren't calculated.", "The k-points can move a metal's low modes far: in our tests a denser mesh raised one by half in one metal, and made a large imaginary one real in another."], "caution": "Some of these results are doubtful; see the notes after them.", "structure": {"cell": {"a": 4.179, "c": 6.619}, "sites": [["Y", "1a", 0, 0, 0], ["Al", "2d", "1/3", "2/3", 0.3578], ["Si", "2d", "1/3", "2/3", 0.7384]], "relaxed_in": "r²SCAN", "starting_structure": "a measured one from the Crystallography Open Database"}, "values": {"lines_allowed_by_symmetry": 4, "strongest_line_cm-1": null, "strongest_line_percent_of_area": null, "strongest_line_efficiency_1e-9_per_cm_per_sr": null, "total_efficiency_1e-9_per_cm_per_sr": null, "lines": [{"frequency_cm-1": 153, "symmetry": "Eg", "kinetic_energy_and_motion": "Al 59%, Si 41%"}, {"frequency_cm-1": 238, "symmetry": "A1g", "kinetic_energy_and_motion": "Al 72%, Si 28%"}, {"frequency_cm-1": 353, "symmetry": "A1g", "kinetic_energy_and_motion": "Si 72%, Al 28%; stretches Al–Si"}, {"frequency_cm-1": 382, "symmetry": "Eg", "kinetic_energy_and_motion": "Si 59%, Al 41%; stretches Al–Si"}], "optical_modes_by_where_symmetry_allows_them": {"Raman": "2A1g + 2Eg", "infrared": "2A2u + 2Eu"}}, "ground_state": {"method": "r²SCAN", "program": "dft", "energy_above_hull_meV_per_atom": 0, "magnetic_order": "none"}, "notes_on_the_results": {"notes": ["In r²SCAN the crystal has no gap, so any laser would be in resonance.", "A separate calculation of its harmonic spectrum, by frozen waves, found no imaginary mode at its own wavevectors."]}, "run_times": {"this_property": ["r²SCAN DFPT Γ-point phonons with their ground state (5 atoms, 1,125 k-points): 52 s on 16 vCPUs (AMD EPYC)."]}}